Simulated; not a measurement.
{"formula": "PbFeO(BO3)", "space_group": "Pnma", "property": "relaxed structure and ground state", "method": {"name": "vdW-DF2", "program": "VASP 6.6.1", "in_general": "The crystal is relaxed with density functional theory in VASP, a plane-wave PAW code, using vdW-DF2, a nonlocal van der Waals functional, with spin. DFT starts from a learned potential's guess (PET-MAD or PET-OMat) where that lies near the starting structure, and from the starting structure too where the guess goes far. A few collinear magnetic orders are tried wherever a moment survives, and the relaxation keeps the starting symmetry unless such an order lowers it. All this is at 0 K, for perfectly ordered crystals, without zero-point energy, spin–orbit coupling or a Hubbard U. VASP gives the energies, forces and stresses, and our own optimiser moves the atoms and the cell, with the stress corrected for the finite cutoff.", "caveats": ["Spin–orbit coupling, which is left out, may narrow or close this gap. In our tests on 186 insulators with lead, pooled over methods from PBE and r²SCAN to hybrids and G₀W₀, it took 0.3 eV off the gap in the median, and up to 1.4.", "This functional's exchange is a GGA's, which makes a magnetic insulator's gap far too narrow, or closes it. In our test rev-vdW-DF2 gave NiCl₂ 1.0 eV, where HSE06 gave 4.2."]}, "notes": ["This functional's exchange is a GGA's, which makes a magnetic insulator's gap far too narrow, or closes it. In our test rev-vdW-DF2 gave NiCl₂ 1.0 eV, where HSE06 gave 4.2."], "values": {"volume_Å3_per_atom": 13.23, "density_g_per_cm3": 6.06, "formation_energy_eV_per_atom": -1.918, "band_gap_eV": 0.3, "least_direct_gap_eV": 0.34, "magnetic_order": "antiferromagnetic", "net_spin_moment_μB_per_formula_unit": 0.0, "largest_atomic_spin_moment_μB": 3.43}, "structure": {"cell": {"a": 6.783, "b": 6.093, "c": 8.959}, "sites": [["Pb", "4c", 0.024, 0.25, 0.3491], ["Fe", "4a", 0, 0, 0], ["B", "4c", 0.2853, 0.25, 0.7633], ["O", "4c", 0.2096, 0.25, 0.9078], ["O", "4c", 0.3898, 0.25, 0.4009], ["O", "8d", 0.1746, 0.5504, 0.1918]], "relaxed_in": "vdW-DF2", "starting_structure": "a measured one from the Crystallography Open Database", "before_relaxation": {"space_group": "Pnma", "cell": {"a": 7.009, "b": 5.941, "c": 8.334}, "sites": [["Pb", "4c", 0.0562, 0.25, 0.357], ["Fe", "4a", 0, 0, 0], ["B", "4c", 0.28, 0.25, 0.7657], ["O", "4c", 0.182, 0.25, 0.9106], ["O", "4c", 0.3929, 0.25, 0.3845], ["O", "8d", 0.1697, 0.5494, 0.195]]}}, "measured": ["Measured at an unlisted temperature: a = 7.009 Å, b = 5.941 Å and c = 8.334 Å (Park et al., Chemistry of Materials, 2003; COD 4000265). The relaxed volume is 6.7% larger. In the measured cell, the relaxed fractional coordinates put every atom within 0.24 Å of its measured place. One Pb atom's 4 nearest O in the measured crystal lie at a mean of 2.36 Å, and in the relaxed one the same atoms lie at a mean of 2.50 Å. Either the calculation or the measurement may be at fault, since published coordinates are often much less sure than the cell."], "notes_on_the_results": {"notes": ["Relaxed PbFeO(BO₃): space group Pnma, 28 atoms in the primitive cell, 13.23 Å³ per atom, 6.06 g/cm³", "Neighbours: Pb has 7 O (4 at 2.42 to 2.53 and 3 at 3.02 to 3.05 Å) [2 more O at 3.58 Å]. Fe has 6 O (2 at 1.92, 2 at 2.11 and 2 at 2.24 Å) [FeO₆ octahedron, uneven bonds, angles 83 to 97°]. B has 3 O (1 at 1.39 and 2 at 1.40 Å). O1 has 1 B at 1.39 Å and 2 Fe at 2.24 Å. O2 has 2 Fe at 1.92 Å (105° apart) and 2 Pb at 2.42 and 2.52 Å. O3 has 1 B at 1.40 Å, 1 Fe at 2.11 Å (B–O–Fe 127°) and 2 Pb at 2.53 and 3.02 Å. The shortest Fe–Fe distance is 3.05 Å, Pb–B 3.40 Å, Pb–Fe 3.48 Å and Pb–Pb 3.83 Å.", "Formation energy: −1.918 eV per atom, from fcc Pb (space group Fm-3m), ferromagnetic bcc Fe (space group Im-3m), α-rhombohedral B (space group R-3m) and O₂ molecules.", "Magnetism: antiferromagnetic, with no net moment. Spins are opposed in all of the Fe–Fe pairs at 3.05 Å. The spins form alternating (010) layers, 3.0 Å apart. The moments within atomic spheres, whose radii are about 0.4 of each atom's shortest bond and so grow with it, are Fe ±3.43, O3 ±0.05 μB.", "This is the lowest state found from 16 collinear starts. On the structure relaxed from parallel spins, rougher runs with fewer k-points give the states these energies in meV per Fe, by the share of Fe–Fe pairs that are opposed: this order (all at 3.05 Å, none at 5.63 Å and none at 6.87 Å), −180; all at 3.05 Å, half at 5.63 Å and all at 6.87 Å, −169; all at 3.05 Å, half at 5.63 Å and none at 6.87 Å, −168; all at 3.05 Å, all at 5.63 Å and none at 6.87 Å, −157; parallel, 0. With each relaxed and with the full k-points, this state lies 199 meV per Fe below parallel spins. The list leaves out further states, from −112 up. In the list, the state at 0 is a metal.", "Band gap (vdW-DF2): 0.30 eV, indirect, from the zone-boundary point k = (0.5, 0.5, 0.5) to Γ. The least direct gap is 0.34 eV, at the zone-boundary point k = (0, 0.5, 0). Spin–orbit coupling, which is left out, may narrow or close this gap. In our tests on 186 insulators with lead, pooled over methods from PBE and r²SCAN to hybrids and G₀W₀, it took 0.3 eV off the gap in the median, and up to 1.4. Here k is in the reciprocal axes of the conventional cell."]}, "run_times": {"this_calculation": ["The learned potential PET-OMat, first guess at the structure, which DFT may not use (28 atoms): 12 s on 4 vCPUs (Intel Xeon).", "VASP, vdW-DF2 single point, 23 runs: from 2.3 min (28 atoms, 3×3×3 k-mesh, spin-polarised, light settings) to 32 min (28 atoms, 48 k-points, spin-polarised, light settings) on 32 vCPUs, summing to 3.5 h.", "The learned potential PET-OMat, finite-difference Hessian to precondition DFT's relaxation, 4 runs (28 atoms): 10 to 16 s each on 4 vCPUs (AMD EPYC), summing to 54 s.", "VASP, vdW-DF2 relaxation, 4 runs (28 atoms): from 14 min (24 k-points, spin-polarised, 7 steps) to 59 min (60 k-points, spin-polarised, 8 steps) on 32 vCPUs (AMD EPYC), summing to 2.3 h.", "VASP, vdW-DF2 single point with band energies (28 atoms, 72 k-points, bands at 152 k-points, spin-polarised): 42 min on 32 vCPUs (AMD EPYC).", "Together these used 209 vCPU-hours."]}}